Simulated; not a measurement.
{"formula": "Cu2MnSn3S8", "space_group": "R-3m", "property": "Bader charges", "method": {"name": "r²SCAN, with Bader's analysis of the density", "program": "our DFT code", "known_error": "In our tests on over 100 crystals, our DFT code's and VASP's mean charges of an element differed by 0.01 e in the median, and by about 0.3 e at most, in perchlorates, where our DFT code's match a calculation with all the electrons."}, "notes": ["A Bader charge is not an oxidation state: in a salt it's usually smaller, and in an alloy it also counts how the atoms share the space.", "Our own script averages the atoms' charges, and gives any maximum of the density on a bond between two like atoms of a non-metal or metalloid to those atoms.", "Electrons between the atoms, as in an electride, count as an atom's unless the density has a maximum there.", "The values leave out spin–orbit coupling.", "The remaining notes are on the crystal's structure and ground state.", "r²SCAN can give a metal moments that are too large, or that the real one lacks, and can choose the wrong order."], "caution": "The crystal's structure or ground state is in some doubt; see the notes after the results.", "structure": {"cell": {"a": 7.406, "c": 17.94}, "sites": [["Cu", "6c", 0, 0, 0.3879], ["Mn", "3a", 0, 0, 0], ["Sn", "9d", 0.5, 0, 0.5], ["S", "6c", 0, 0, 0.251], ["S", "18h", 0.1604, 0.8396, 0.0844]], "relaxed_in": "r²SCAN", "starting_structure": "a calculated one from the Materials Project"}, "values": {"mean_charges_e": {"Cu": 0.6, "Mn": 1.29, "Sn": 1.66, "S": -0.93}, "mean_basin_volumes_Å3": {"Cu": 14.6, "Mn": 11.1, "Sn": 14.8, "S": 24.9}}, "ground_state": {"method": "r²SCAN", "program": "our DFT code", "energy_above_hull_meV_per_atom": 0, "magnetic_order": "antiferromagnetic"}, "notes_on_the_results": {"notes": ["The remaining notes are on the crystal's structure and ground state.", "The ground state's bands, in r²SCAN, touch or overlap only slightly, and that functional can close a real gap."]}, "run_times": {"this_property": ["Our DFT code, r²SCAN single point with Bader charges (28 atoms, 216 k-points, spin-polarised): 1.7 min on 16 vCPUs (AMD EPYC)."]}}